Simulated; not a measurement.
{"formula": "ThNI", "space_group": "P4/nmm", "property": "surface energy and band edges", "of": {"face": "(0 0 1)", "termination": "I, with Th at 1.97 Å beneath it as cut"}, "method": {"name": "r²SCAN+rVV10 on a slab, with HSE06 for the band edges that are marked so", "program": "dft", "known_error": "In our tests on ten faces, ionisation energies were on average 0.4 eV off in HSE06 and 0.8 in r²SCAN, and up to 1.1 and 1.7 too low (MgO), and seven faces' affinities 0.3 and 0.4 eV off on average, and up to 0.9 and 1.2; the surface energy is untested."}, "notes": ["Layers, chains or molecules can stay where the learned potential left them, with forces under the limit, so the outer atoms' moves are unsure.", "The cut breaks no bond between nearest neighbours.", "The slab is bare and stoichiometric. A learned potential (PET-OMat) chose its cut and starting positions, from which r²SCAN+rVV10 relaxed it, with its middle held. A reconstruction may have been missed.", "The remaining notes are on the crystal's structure and ground state.", "The gap in r²SCAN+rVV10 is typically 20 to 30% too narrow, by our tests.", "With spin–orbit coupling a gap in r²SCAN+rVV10 is usually too narrow, so it needn't be nearer the real one than the gap without."], "structure": {"origin_choice": 2, "cell": {"a": 4.108, "c": 9.268}, "sites": [["Th", "2c", 0.25, 0.25, 0.1227], ["N", "2a", 0.75, 0.25, 0], ["I", "2c", 0.25, 0.25, 0.6643]], "relaxed_in": "r²SCAN+rVV10", "starting_structure": "a calculated one from the Materials Project", "slab": {"atoms": 18, "thickness_A": 27.8, "surface_cell": {"a": 4.11, "b": 4.11, "gamma": 90.0}}}, "values": {"surface_energy_J_per_m2": 0.15, "cleavage_energy_meV_per_A2": 18.2, "ionisation_energy_eV": 6.18, "electron_affinity_eV": 3.14, "ionisation_energy_hse06_eV": 6.51, "electron_affinity_hse06_eV": 2.8, "gap_at_face_eV": 3.04, "tensile_surface_stress_averaged_over_directions_N_per_m": 0.1, "outer_atoms_move_out_from_slab_middle_A": {"I": 0.02}}, "ground_state": {"method": "r²SCAN+rVV10", "program": "dft", "energy_above_hull_meV_per_atom": 0, "magnetic_order": "none"}, "notes_on_the_results": {"notes": ["The values leave out spin–orbit coupling, which takes the crystal's gap from 3.04 to 2.80 eV, and can move both band edges."]}, "run_times": {"this_property": ["The learned potential PET-OMat, first guess at the structure, which DFT may not use (6 atoms): 9 s on 4 vCPUs (Intel Xeon).", "The learned potential PET-OMat, screening and relaxations of candidate slabs (at most 128 atoms, 13 faces): 2.7 min on 16 vCPUs (AMD EPYC).", "r²SCAN+rVV10 relaxation in a fixed cell (12 atoms, 16 k-points, cell with vacuum, 4 steps): 18 s on 4 vCPUs (Intel Xeon).", "r²SCAN+rVV10 relaxation in a fixed cell (18 atoms, 16 k-points, cell with vacuum, 2 steps): 10 s on 16 vCPUs (Intel Xeon).", "r²SCAN+rVV10 single point, 4 runs: from 5 s (6 atoms, 75 k-points) to 21 s (18 atoms, 25 k-points, cell with vacuum) on 4 vCPUs (Intel Xeon), summing to 46 s.", "r²SCAN+rVV10 single point with band energies (18 atoms, 25 k-points, bands at 23 k-points, cell with vacuum): 12 s on 16 vCPUs (Intel Xeon).", "r²SCAN+rVV10 single point with band energies, 2 runs (6 atoms, bands at 1 k-point): 7 s (36 k-points) and 7 s (75 k-points) on 4 vCPUs (Intel Xeon).", "HSE06 single point with band energies (6 atoms, 36 k-points, bands at 2 k-points): 11 s on 16 vCPUs (AMD EPYC).", "HSE06 single point (12 atoms, 9 k-points, cell with vacuum): 15 s on 16 vCPUs (Intel Xeon).", "Together these used 62 vCPU-minutes."]}}